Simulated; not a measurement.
{"formula": "Mn2CrGa", "space_group": "P4/mmm", "property": "magnetic ground state among collinear orders", "method": {"name": "r²SCAN", "program": "dft", "known_error": "On metals of V to Ni other than oxides and halides in our tests, it told rightly whether a magnet has a net moment or is an antiferromagnet in 82 of 96, made strong magnets' net moments 14% too large on average, and gave moments to 13 of 22 that have no magnetic order. Its competing phases and elements may have used any of our builds. Put on one zero, their energies agreed within 0.13 meV per atom in nine of ten, but about one magnetic run in fifty ended in another state."}, "notes": ["The moments are spins alone, and a site's is that within a sphere whose radius is about 0.4 of its atom's shortest bond.", "Moments that are too large can reverse the polarisation's sign, as they do in iron.", "r²SCAN puts the magnetic metals Cr, Fe and Co too low in energy beside many of their compounds, so one that has been made can seem unstable, most of all where that element is among its competing phases.", "In our tests r²SCAN made most magnetic metals' net moments too large, a few by over half. A weak moment can be several times too large, and even a large one may not be real.", "r²SCAN's large moments on Mn made several metals' volumes over 5% too large in our tests."], "caution": "Some of these results are doubtful; see the notes after them.", "values": {"magnetic_order": "ferrimagnetic", "kind_of_order_is_decided_in_this_method": true, "net_moment_μB_per_formula_unit": 3.77, "magnetisation_T": 0.76, "site_moments_μB": {"Mn": 3.65, "Cr": -3.31, "Ga": -0.07}, "spin_polarisation_at_fermi_level_percent": -3, "list_of_orders": [{"order": "the ground state's order (spins opposed in all of the Cr–Mn pairs at 2.67 Å, none of the Mn–Mn pairs at 2.96 Å and none at 3.31 Å)", "energy_meV_per_magnetic_atom": 0}, {"order": "spins opposed in half of the Cr–Mn pairs at 2.67 Å, all of the Mn–Mn pairs at 2.96 Å and none at 3.31 Å", "energy_meV_per_magnetic_atom": 178}, {"order": "spins opposed in half of the Cr–Mn pairs at 2.67 Å, all of the Mn–Mn pairs at 2.96 Å and all at 3.31 Å", "energy_meV_per_magnetic_atom": 196}]}, "structure": {"cell": {"a": 4.161, "c": 3.347}, "sites": [["Mn", "2e", 0, 0.5, 0.5], ["Cr", "1a", 0, 0, 0], ["Ga", "1c", 0.5, 0.5, 0]], "relaxed_in": "r²SCAN", "starting_structure": "a calculated one from the Alexandria database"}, "ground_state": {"method": "r²SCAN", "program": "dft", "energy_above_hull_meV_per_atom": 38}, "notes_on_the_results": {"notes": ["By their coarse meshes of k-points, the list's energies can be several meV off.", "The polarisation is averaged over about 0.1 eV, and is negative since it favours the minority spin.", "The crystal lies 38 meV per atom above another structure of this formula, one built by analogy with a form of Mn₂CrAl, in space group Fm-3m.", "Spins are opposed in all of the Cr–Mn pairs at 2.67 Å and in none of the Mn–Mn pairs at 2.94 Å.", "This is the lowest state found from 13 collinear starts. The list's distances and energies, per Mn or Cr atom, are from rougher runs with fewer k-points, on the structure relaxed from parallel spins. Some spins of a parallel start turned over by themselves, so there is no relaxed parallel state to compare with. The list leaves out further states, from +203 up."]}}